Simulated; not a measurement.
{"series": "Loss of OiPr from Mo(OiPr)ₙ as a radical, in the gas", "what_changes": "the number of ligands, n", "about": "These values are gathered from the members' own records, and the series may have further members that aren't given here. A pair of members is compared in the methods that have both. The methods disagree on it if two put it in opposite orders, each by more than any stated margin, and it's otherwise too close to tell if one is within that margin. Signs are counted likewise. A percentage is null where the mean size is within the margin. Agreement between methods doesn't show that they're right.", "quantities": [{"quantity": "the reaction's enthalpy at 298 K, in kJ/mol", "methods_and_checks": ["Single points, in Gaussian bases, on PBE0-D3(BJ) structures, with shared vibrational and spin–orbit terms. CCSD(T) is in a triple-zeta basis, with MP2's correction to quadruple zeta. A member may never have been made. The check that follows covers only the members that are marked as within it. On 30 measured transition metals' bond enthalpies (nearly all to F, Cl or methyl, and none of them to Zr or Hf), ωB97M-V is off by a mean of 18 kJ/mol (4.8%), and passes the marks that were set beforehand."], "members": [{"member": "Mo(OiPr)6", "ωB97M-V": 203.6, "PBE0-D3(BJ)": 202.5, "r²SCAN-D4": 242.1, "ωB97M(2)": 235.8}, {"member": "Mo(OiPr)5", "note": "The methods disagree on the spin of Mo(OiPr)4: the singlet is lower in ωB97M(2). Every value is for the triplet.", "ωB97M-V": 301.4, "PBE0-D3(BJ)": 299.1, "r²SCAN-D4": 319.2, "ωB97M(2)": 330.4}, {"member": "Mo(OiPr)4", "note": "The methods disagree on the spin of Mo(OiPr)4: the singlet is lower in ωB97M(2). Every value is for the triplet.", "ωB97M-V": 322.5, "PBE0-D3(BJ)": 310.7, "r²SCAN-D4": 324.7, "ωB97M(2)": 337.4}], "agreement": {"margin": 4.0, "all methods": {"on_each_member's_sign": {"agree": 3, "disagree": 0}, "on_each_pair's_order": {"agree": 3, "disagree": 0}}, "PBE0-D3(BJ) against ωB97M-V": {"on_each_member's_sign": {"agree": 3, "disagree": 0}, "on_each_pair's_order": {"agree": 3, "disagree": 0}, "mean_difference": -5.07, "mean_absolute_difference_as_percent_of_the_mean_size": 1.8, "mean_absolute_difference_in_changes_between_members_as_percent_of_their_mean_size": 9.0}, "r²SCAN-D4 against ωB97M-V": {"on_each_member's_sign": {"agree": 3, "disagree": 0}, "on_each_pair's_order": {"agree": 3, "disagree": 0}, "mean_difference": 19.5, "mean_absolute_difference_as_percent_of_the_mean_size": 7.1, "mean_absolute_difference_in_changes_between_members_as_percent_of_their_mean_size": 30.5}, "ωB97M(2) against ωB97M-V": {"on_each_member's_sign": {"agree": 3, "disagree": 0}, "on_each_pair's_order": {"agree": 3, "disagree": 0}, "mean_difference": 25.4, "mean_absolute_difference_as_percent_of_the_mean_size": 9.2, "mean_absolute_difference_in_changes_between_members_as_percent_of_their_mean_size": 14.6}}}, {"quantity": "the length of the bond that breaks, in Å", "methods_and_checks": ["Relaxed in PBE0-D3(BJ), in the DFT code. On 33 measured gas-phase bond lengths, PBE0-D3(BJ) is off by a mean of 0.009 Å (0.5%), and passes the marks that were set beforehand."], "members": [{"member": "Mo(OiPr)6", "PBE0-D3(BJ)": 1.913}, {"member": "Mo(OiPr)5", "PBE0-D3(BJ)": 1.928}, {"member": "Mo(OiPr)4", "PBE0-D3(BJ)": 1.925}]}]}